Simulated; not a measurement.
{"guest": "B", "face": "Ir(100)", "about": "B in place of Ir, from the face inwards. That bears on whether it gathers at the face of a growing film of Ir, or is buried in it. The real clean face rebuilds into a denser layer, for which this cell has no room.", "method": "Plane-wave PAW DFT in VASP 6.6.1, with its usual datasets at 450 eV. rev-vdW-DF2 made the structures, from the proposals of the learned potential PET-MAD. RPBE, BEEF-vdW and r²SCAN+rVV10 are single points on those, with all lengths scaled to each one's own lattice. The face is an ideal one, in a small cell with no other defect, and energies are electronic unless they say otherwise. The slab is Ir48, 9.6 Å thick with its lowest 16 atoms held, in a cell of 0.60 nm² by 23.2 Å. Its k-mesh is 3×3 for structures and 5×5 for energies, which are extrapolated from a Gaussian smearing of 0.2 eV, and have a dipole correction. The slab's runs have no spin, and each state was tested for a magnet from one start in rev-vdW-DF2. Against rev-vdW-DF2's, lengths are +0.7% in RPBE, +0.6% in BEEF-vdW, -0.4% in r²SCAN+rVV10. The guest is counted from BH3 less 3/2 H2, in the gas, and the atom that it replaces from solid Ir.", "search": "One Ir atom was replaced in each of 3 of its planes. At each site, PET-MAD relaxed 32 starts up to 1.5 Å off the site, and DFT the lowest one or two that stayed within 2.4 Å of it and left the other atoms on theirs. Any structure in which whole planes of the film had slid was set aside, even if lower, since these values are for the unfaulted film. The guest may be lower between the atoms, on top of the face, or where a neighbour has filled the site, none of which is sought here, and nor is any barrier.", "known_errors": ["Our check against measurements, mostly quoted ones, had only lone atoms in pure metals, with no halogen and only two on a lattice site. It added the interstitials' zero-point energies. For the deepest H's energy against the enthalpy of solution in the bulk, in 14 cases (H), rev-vdW-DF2 was off by a mean 0.11 eV (24% of their mean size), and by 21% in the changes between them, which met our mark. The first figure is 42% in RPBE, 52% in BEEF-vdW and 23% in r²SCAN+rVV10. For the face's state against the deepest, beside the enthalpy of segregation, in 15 cases (C, S, Si and H), rev-vdW-DF2 was off by a mean 0.29 eV (23% of their mean size), and by 56% in the changes between them, which missed our mark. The first figure is 25% in RPBE, 25% in BEEF-vdW and 30% in r²SCAN+rVV10. Those on a lattice site were off by 0.70 eV (50%) and 0.75 eV (79%), against measurements that we had marked beforehand as weak.", "In random samples, the differences between a case's states and tops moved by a mean 0.01 eV (1% of their mean size) and at most 0.10 eV, in 174 cases, with two more k-points each way in rev-vdW-DF2. Lone atoms' formation energies then moved by a mean 0.01 eV (1% of their mean size) and at most 0.14 eV, in 171 cases. The Bader charges' grid wasn't tested.", "Our DFT code, a second code with its own datasets, differed on the energies between states and tops by a mean 0.02 eV (1% of their mean size) and at most 0.14 eV, in 122 cases, and in r²SCAN+rVV10 by a mean 0.02 eV (1% of their mean size) and at most 0.15 eV, in 122 cases. It didn't repeat the formation energies.", "On lattice sites, a larger slab moved those differences in rev-vdW-DF2 by a mean 0.11 eV (13% of their mean size) and at most 0.53 eV, in 18 cases, and the formation energies by a mean 0.09 eV (5% of their mean size) and at most 0.59 eV, in 20 cases.", "Between the atoms, a larger slab moved those differences in rev-vdW-DF2 by a mean 0.08 eV (4% of their mean size) and at most 0.37 eV, in 9 cases, and the formation energies by a mean 0.05 eV (4% of their mean size) and at most 0.20 eV, in 9 cases.", "With three times the starts, on the same potential, 1 of 119 states and 1 of 15 tops were new or over 0.05 eV lower."], "sites": [{"site_under_the_outermost_atoms_Å": 0.0, "the_guest_lies": "beside or over the vacancy, rather than in it", "formation_energy_eV": {"rev-vdW-DF2": -1.26, "RPBE": -1.16, "BEEF-vdW": -1.13, "r²SCAN+rVV10": -1.42, "range": "0.29 eV, 23% of their mean size", "signs": "agree"}, "energy_over_that_at_3.8_Å_eV": {"rev-vdW-DF2": -1.94, "RPBE": -1.81, "BEEF-vdW": -1.85, "r²SCAN+rVV10": -2.07, "range": "0.26 eV, 14% of their mean size", "signs": "agree"}, "in_rev-vdW-DF2": {"move_off_the_site_Å": 1.96, "height_over_the_clean_face's_outermost_atoms_Å": 0.43, "nearest_neighbours_Å": {"Ir": [2.03, 2.03, 2.11, 2.26]}, "bader_charge_e": 0.3, "largest_move_of_a_film_atom_Å": 0.14, "it_and_its_neighbours_Å": "B 0.00 0.00 0.43; Ir -2.00 0.01 0.05; Ir 2.00 0.01 0.05; Ir 0.00 2.08 0.07; Ir 0.00 -0.01 -1.83"}}, {"site_under_the_outermost_atoms_Å": 1.8, "the_guest_lies": "beside or over the vacancy, rather than in it", "formation_energy_eV": {"rev-vdW-DF2": -0.9, "RPBE": -0.98, "BEEF-vdW": -0.82, "r²SCAN+rVV10": -1.16, "range": "0.34 eV, 35% of their mean size", "signs": "agree"}, "energy_over_that_at_3.8_Å_eV": {"rev-vdW-DF2": -1.58, "RPBE": -1.63, "BEEF-vdW": -1.55, "r²SCAN+rVV10": -1.81, "range": "0.26 eV, 16% of their mean size", "signs": "agree"}, "in_rev-vdW-DF2": {"move_off_the_site_Å": 2.29, "height_over_the_clean_face's_outermost_atoms_Å": 0.46, "nearest_neighbours_Å": {"Ir": [2.04, 2.04, 2.04, 2.04]}, "bader_charge_e": 0.29, "largest_move_of_a_film_atom_Å": 0.07, "it_and_its_neighbours_Å": "B 0.00 0.00 0.46; Ir -2.00 0.00 0.02; Ir 2.00 0.00 0.02; Ir 0.00 2.00 0.02; Ir 0.00 -2.00 0.02"}}, {"site_under_the_outermost_atoms_Å": 3.8, "the_guest_lies": "beside or over the vacancy, rather than in it", "formation_energy_eV": {"rev-vdW-DF2": 0.68, "RPBE": 0.65, "BEEF-vdW": 0.73, "r²SCAN+rVV10": 0.64, "range": "0.09 eV, 13% of their mean size", "signs": "agree"}, "in_rev-vdW-DF2": {"move_off_the_site_Å": 1.45, "height_over_the_clean_face's_outermost_atoms_Å": -3.74, "nearest_neighbours_Å": {"Ir": [2.06, 2.07, 2.07, 2.07, 2.44]}, "bader_charge_e": 0.4, "largest_move_of_a_film_atom_Å": 0.11, "it_and_its_neighbours_Å": "B 0.00 0.00 -3.74; Ir 0.00 -0.45 -1.72; Ir 2.01 -0.47 -3.77; Ir -2.01 -0.47 -3.77; Ir 0.00 -0.45 -5.76; Ir 0.00 -2.44 -3.76"}}], "run_times": ["rev-vdW-DF2 single points on a crystal at several volumes in VASP (1 atoms): 359 s on 16 vCPUs (AMD EPYC).", "RPBE single points on a crystal at several volumes in VASP (1 atoms): 35 s on 16 vCPUs (AMD EPYC).", "BEEF-vdW single points on a crystal at several volumes in VASP (1 atoms): 226 s on 16 vCPUs (Intel Xeon).", "r²SCAN+rVV10 single points on a crystal at several volumes in VASP (1 atoms): 80 s on 16 vCPUs (AMD EPYC).", "a search with the learned potential PET-MAD, 4 runs (48 atoms): 39 to 85 s each on 16 vCPUs (AMD EPYC).", "rev-vdW-DF2 relaxation of a slab in VASP, with the learned potential PET-MAD choosing the steps, 6 runs (48 atoms): 347 to 837 s each on 16 vCPUs (AMD EPYC, Intel Xeon).", "rev-vdW-DF2 single point on a slab in VASP, with Bader's charges by critic2, 5 runs (48 atoms): 297 to 764 s each on 16 vCPUs (AMD EPYC, Intel Xeon).", "RPBE, BEEF-vdW and r²SCAN+rVV10 single points on a slab in VASP, 4 runs (48 atoms): 2,249 to 3,317 s each on 16 vCPUs (AMD EPYC).", "rev-vdW-DF2 test for spin in VASP, 4 runs (48 atoms): 816 to 1,080 s each on 16 vCPUs (AMD EPYC, Intel Xeon).", "rev-vdW-DF2 relaxation of a molecule, and its single points in four functionals, in VASP, 2 runs (2 to 4 atoms): 132 to 462 s each on 16 vCPUs (AMD EPYC)."]}